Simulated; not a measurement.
{"formula": "BaTmF5", "space_group": "C2/c", "property": "effective masses", "method": {"name": "r²SCAN without spin–orbit coupling or phonons, as the bare bands' conductivity masses, averaged over each edge's carriers at 300 K", "program": "Our DFT code and BoltzTraP2 26.3.1"}, "notes": ["A carrier's mass is the harmonic mean over directions.", "The distance to the next band is the least at one k-point, among the states within 0.1 eV of the edge.", "A density-of-states mass gives the effective density of states at 300 K, and can lie under the conductivity mass where a band isn't parabolic.", "Real 4f levels, which are left out, can lie within the gap, and then take the place of a band edge.", "The remaining notes are on the crystal's structure and ground state.", "Tm is calculated as trivalent, with its 4f electrons held in the core, so their moment and levels are left out. Its PAW file is pslibrary's, regenerated with an added f projector that was set by agreement with VASP.", "Tm's empty 4f level may really lie below the conduction band, and narrow the gap.", "The gap in r²SCAN is usually too narrow, unless a real 4f level lies inside it."], "caution": "Some of these results are doubtful; see the notes after them.", "structure": {"cell": {"a": 4.391, "b": 15.984, "c": 5.791, "beta": 92.58}, "sites": [["Ba", "4e", 0, 0.1713, 0.25], ["Tm", "4e", 0, 0.4269, 0.25], ["F", "4e", 0, 0.884, 0.25], ["F", "8f", 0.0117, 0.3182, 0.0139], ["F", "8f", 0.2255, 0.4671, 0.5907]], "relaxed_in": "r²SCAN", "starting_structure": "a calculated one from the Alexandria database"}, "values": {"electron_mass_mₑ": 0.65, "electron_masses_by_direction_mₑ": {"along b": 0.6, "normal to the bc plane": 0.65, "along c": 0.72}, "electron_density_of_states_mass_mₑ": 0.62, "effective_density_of_conduction_states_at_300_K_per_cm3": 1.2e+19, "conduction_bottom_at": "Γ", "distance_to_the_next_conduction_band_eV": 0.49, "hole_mass_mₑ": 6.4, "hole_masses_by_direction_mₑ": {"at 2° from the normal to the bc plane": 3.4, "at 2° from c": 7.7, "along b": 22}, "hole_density_of_states_mass_mₑ": 5.6, "effective_density_of_valence_states_at_300_K_per_cm3": 3.3e+20, "valence_top_at": "Γ", "distance_to_the_next_valence_band_eV": 0.03}, "ground_state": {"method": "r²SCAN", "program": "our DFT code", "energy_above_hull_meV_per_atom": 5, "magnetic_order_without_4f_moments": "none"}, "notes_on_the_results": {"on_the_method": {"known_error": "We have no test on bands as narrow as its holes', whose masses depend strongly on the functional, and whose real carriers often hop as small polarons."}}, "run_times": {"this_property": ["Our DFT code, r²SCAN single point with band energies, 5 runs (14 atoms, 48 k-points): from 12 s (bands at 284 k-points) to 22 s (bands at 320 k-points) on 16 vCPUs (Intel Xeon), summing to 75 s.", "BoltzTraP2, band interpolation and Boltzmann transport (14 atoms, 10 bands, 500 irreducible k-points): 7 s on 4 vCPUs (AMD EPYC).", "Together these used 20 vCPU-minutes."]}}